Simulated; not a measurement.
{"formula": "AgZn2AlSe4", "space_group": "I-42m", "property": "point defect", "of": {"defect": "Al vacancy"}, "method": {"name": "r²SCAN supercell at one k-point, searched from several starting structures in PBEsol, corrected for its size, and set against HSE06's band edges", "program": "VASP 6.6.1, with our DFT code for the band edges and the permittivity, and pydefect 0.10.1 for the correction", "known_error": "This sort of defect wasn't checked systematically, but donors' levels deeper than 0.1 eV were 0.4 eV from measured ones on average, and anion vacancies' 0.6 eV, and localised holes were up to 0.8 eV too deep; formation energies were 0.5 eV off for Schottky and Frenkel pairs, nearly all in halides, and a like calculation of neutral oxygen vacancies was 0.8 eV off."}, "notes": ["Charges from +1 to −3 were calculated, in a supercell of 48 atoms whose images lie 10.8 Å apart. There, at one mean-value k-point, away from Γ, VASP relaxed 25 defect structures with PBEsol, and then, with r²SCAN, the best at each charge that the defect held. A relaxation stops, often at its first step in the second functional, once it is predicted to gain under 4 meV more in the first or 8 meV in the second, and that gain is counted. One that runs out of steps may have up to 50 meV left. The size correction (after Kumagai and Oba) uses a static permittivity of 9.0 to 9.3 by axis.", "At a charge of −1 or above, the vacancy's holes can bond the anions around it in many ways. So further starting structures brought those anions together, or moved one towards the empty site. The most promising new structures, if any, were also relaxed in r²SCAN, and count where it finds them clearly lower. A still lower one isn't ruled out.", "The remaining notes are on the crystal's structure and ground state.", "r²SCAN puts Cu's and Ag's filled d levels too high, so such a compound's gap is typically 0.6 to 1.1 eV too narrow, and can close."], "caution": "Some of these results are doubtful; see the notes after them.", "values": {"host_band_gap_eV": 2.21, "stable_charges": [1, 0, -1, -2, -3], "further_charges_may_be_stable": true, "transition_levels": [{"charges": "+1/0", "above_valence_band_eV": 0.55, "below_conduction_band_eV": 1.67}, {"charges": "0/-1", "above_valence_band_eV": 0.77, "below_conduction_band_eV": 1.44}, {"charges": "-1/-2", "above_valence_band_eV": null, "below_conduction_band_eV": null}, {"charges": "-2/-3", "above_valence_band_eV": 1.84, "below_conduction_band_eV": 0.37}], "formation_energy_with_fermi_level_at_valence_band_top_eV": {"+1": 1.54, "0": 2.08, "-1": 2.86, "-2": 4.15, "-3": 5.99}, "formation_energy_with_fermi_level_in_mid_gap_eV": 1.75, "growth_for_these_energies": {"favours_the_defect": "most", "chemical_potentials_from_elements_at_0_K_eV": {"Al": -2.7}, "in_equilibrium_with": ["the phases into which the crystal would decompose, in its place", "solid AgAlSe₂ from the Materials Project", "solid AgSe₂ (structure by analogy)"]}, "opposite_growth": {"chemical_potentials_from_elements_at_0_K_eV": {"Al": -1.59}, "in_equilibrium_with": ["the phases into which the crystal would decompose, in its place", "elemental Ag", "solid ZnSe from the Materials Project", "solid AgAlSe₂ from the Materials Project", "solid ZnAl₂Se₄ from the Materials Project"], "adds_to_formation_energy_eV": 1.11}, "unpaired_electrons": {"+1": 0, "0": 1, "-1": 2, "-2": 1, "-3": 0}, "capture_of_a_carrier": {"charge_before": 0, "captures": "electron", "zero_phonon_line_eV": 1.44, "relaxation_energy_eV": 1.62, "mean_phonon_energy_meV": 18, "huang_rhys_factor": 88.4, "classical_barrier_to_nonradiative_capture_eV": 0.01, "emission_peak_if_radiative_eV": null, "emission_width_at_300_K_eV": null}}, "structure": {"cell": {"a": 5.813, "c": 11.202}, "sites": [["Ag", "2a", 0, 0, 0], ["Zn", "4d", 0, 0.5, 0.25], ["Al", "2b", 0, 0, 0.5], ["Se", "8i", 0.2328, 0.2328, 0.3714]], "relaxed_in": "r²SCAN", "starting_structure": "a calculated one, made by putting other elements into a structure from the Materials Project or the Crystallography Open Database and relaxing it with the learned potential PET-OMat"}, "ground_state": {"method": "r²SCAN", "program": "our DFT code", "energy_above_hull_meV_per_atom": 10, "magnetic_order": "none"}, "notes_on_the_results": {"notes": ["Aligned by the mean electrostatic potential, HSE06's valence-band top lies 0.39 eV below r²SCAN's, and its conduction-band bottom 0.17 eV above r²SCAN's, whose gap is 1.65 eV with the supercell's settings. Unless it is said below, a deep level stays put while those edges move, so its depth changes by that edge's shift.", "The level (−1/−2) isn't settled, since if the localised hole comes out too deep, it comes out too near the valence band. The crossing (−1/−3) doesn't depend on that, and lies 1.57 eV above the valence-band top. At the level (−2/−3) the hole is localised on a pair of Se that were 3.57 Å apart, though it is at the point of spreading. Its energy is taken from the orbital that it empties, in the distorted cell with that orbital filled, since r²SCAN would spread it out, and moves with the valence-band top from r²SCAN to HSE06. In our tests holes that spread this far over their neighbours came out 0.2 to 0.3 eV too deep in a cell of the usual size.", "At a charge of −3, its 4 nearest Se (at first 2.40 Å away) move about 0.1 Å inwards. At a charge of −1, with two unpaired electrons and 62% of the atoms' spin on four Se, its 4 nearest Se (at first 2.40 Å away) move about 0.15 Å inwards. At a charge of 0, with one unpaired electron and 63% of the atoms' spin on two Se, its 4 nearest Se (at first 2.40 Å away) move by 0.1 to 0.4 Å inwards, and two Se have formed a bond of 2.46 Å. At a charge of +1, its 4 nearest Se (at first 2.40 Å away) move about 0.4 Å inwards, and 4 atoms have between them formed 2 Se–Se bonds of 2.45 Å. At a charge of −2 the defect has the localised hole. It is shared by two Se, which close from 3.57 to 3.42 Å and hold 28% of its orbital each.", "These energies put the crystal 10 meV per atom above its competing phases of other formulas, which is within the functional's error, so it is taken as level with them, which narrows the chemical potentials' range or fixes them.", "At a charge of 0 the defect can capture an electron from the conduction-band bottom, which frees 1.44 eV. The atoms then move, by 12.1 amu^½ Å in mass-weighted distance, and give 1.62 eV to phonons, which is more than that, so it gives off no light. Of that relaxation, 0.10 eV is the correction for the cell's size, mostly for the ions' polarisation beyond it. The motion and its forces are only those within the cell. By the forces that set off that motion, the phonons' mean energy is 18 meV, and so the Huang–Rhys factor is 88. The two states' parabolas cross 0.01 eV up, which is the classical barrier to capture without light. Any error in HSE06's gap passes into these energies. Stiff modes rule the phonons' mean energy, so the Huang–Rhys factor is a lower bound. In our tests in GaN, this method's emission peaks were 0.15 to 0.9 eV too low.", "With the Fermi level at the conduction-band bottom, Zn on Al's site and a distant vacancy of Zn together cost 1.6 eV less, so there this vacancy may turn into such a pair.", "These numbers aren't settled, and are only for information. Counted from the valence-band top, the runs put the level (−1/−2) at 1.29 eV.", "With the Fermi level less than 0.21 eV below the conduction-band bottom its energy is below zero, so it would form until it had pushed the Fermi level back.", "The size correction reaches 2.4 eV, so the energy at a charge of −3 is less sure. The charges 0 and −2 are stable by 0.28 eV at most, which is within this method's error, so they may not all be stable. Each charge's spin was chosen at a k-point that splits degenerate levels, and in PBEsol unless another came close there, so a higher one may be the true one."]}, "run_times": {"this_property": ["Our DFT code, r²SCAN single point (8 atoms, 75 k-points): 8 s on 4 vCPUs (Intel Xeon Platinum 8488C).", "Our DFT code, HSE06 single point with band energies (8 atoms, 75 k-points, bands at 3 k-points): 44 s on 16 vCPUs (Intel Xeon).", "Our DFT code, r²SCAN single point with band energies (8 atoms, 5×5×5 k-mesh, bands at 4 k-points): 10 s on 4 vCPUs (Intel Xeon).", "Our DFT code, r²SCAN DFPT Γ-point phonons, permittivity and Born charges with their ground state (8 atoms, 75 k-points, 7×7×7 k-mesh for the density and further k-points of its own for the field's response): 45 s on 16 vCPUs (AMD EPYC).", "pydefect, finite-size charge corrections, 36 runs: 2 to 4 s each on 4 vCPUs (AMD EPYC), summing to 81 s.", "Its runs, timed or not, include those on the perfect crystal, and any on an element, but not those behind its hull of competing phases."]}}